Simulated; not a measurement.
{"formula": "VPd6Cu5", "space_group": "Cmmm", "property": "altermagnetism and spin splitting", "method": {"name": "r²SCAN", "program": "dft", "known_error": "Its classing of a given order agreed with a second analysis for all 137 antiferromagnets in our tests, so it is as sure as the calculated order and structure."}, "notes": ["The remaining notes are on the crystal's structure and ground state.", "r²SCAN can give a metal moments that are too large, or that the real one lacks, and can choose the wrong order."], "values": {"is_altermagnet": false, "largest_spin_moment_within_a_sphere_μB": 1.38}, "structure": {"cell": {"a": 3.985, "b": 11.954, "c": 6.762}, "sites": [["V", "2a", 0, 0, 0], ["Pd", "4l", 0, 0.5, 0.2472], ["Pd", "8n", 0, 0.1663, 0.2506], ["Cu", "2d", 0, 0, 0.5], ["Cu", "4i", 0, 0.332, 0], ["Cu", "4j", 0, 0.3349, 0.5]], "relaxed_in": "r²SCAN", "starting_structure": "a calculated one from the Alexandria database"}, "ground_state": {"method": "r²SCAN", "program": "dft", "energy_above_hull_meV_per_atom": 0, "magnetic_order": "antiferromagnetic"}, "notes_on_the_results": {"notes": ["In the calculated order, spins are opposed in all of the V–V pairs at 3.98 Å. The real crystal's pattern can be another.", "It isn't an altermagnet, since a translation takes one spin's atoms to the other's, which makes the two spins' bands the same at every k-point. None of the orders that were searched is one."]}}